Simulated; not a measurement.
{"formula": "MgTiNiRh", "space_group": "F-43m", "property": "magnetic moments under pressure", "method": {"name": "r²SCAN, from cells of slightly less and more volume with the shape and atoms relaxed, at 0 K", "program": "dft", "known_error": "In our tests of r²SCAN on three strongly magnetic metals, the net moment's fall with pressure was within 12% of the measured one in two of them, but three times too small in YFe₂, and in 29 crystals whose d ln m/d ln V was 1 or more, another meta-GGA found no magnetic order in half, and typically differed by a factor of two in the rest."}, "caution": "Some of these results are doubtful; see the notes after them.", "structure": {"cell": {"a": 6.073}, "sites": [["Mg", "4a", 0, 0, 0], ["Ti", "4b", 0.5, 0.5, 0.5], ["Ni", "4c", 0.25, 0.25, 0.25], ["Rh", "4d", 0.75, 0.75, 0.75]], "relaxed_in": "r²SCAN", "starting_structure": "a calculated one from the Alexandria database"}, "values": {"log_moment_slope_with_log_volume": 9.36, "hydrostatic_bulk_modulus_GPa": 153}, "ground_state": {"method": "r²SCAN", "program": "dft", "energy_above_hull_meV_per_atom": 76, "magnetic_order": "ferromagnetic"}, "notes_on_the_results": {"notes": ["With 2% less and more volume (steps of 0.02 in ln V), and the shape and atoms relaxed, in the same magnetic order, the pressure changes by +3.21 and −2.93 GPa, which is a bulk modulus of 153 GPa.", "The integral of the spin density's size, which is 0.12 μB per atom, changes by −18.76% when squeezed and by +18.67% when stretched, so d ln m/d ln V is 9.36. The net moment changes by −0.070 and +0.069 μB per formula unit.", "In this method a strain lowers the structure's energy, so it is mechanically unstable, and these results are for it with its symmetry kept.", "The remaining notes are on the crystal's structure and ground state.", "DFT often gives a metal weak moments that the real one lacks, so this one's may not be real."]}, "run_times": {"this_property": ["r²SCAN relaxation in a fixed cell, 3 runs (4 atoms, 16×16×16 k-mesh, spin-polarised, 1 step): 14 to 15 s each on 16 vCPUs, summing to 44 s."]}}